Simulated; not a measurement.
{"material": "amorphous Si₅₈B₃₂Al₁₀ oxide", "nominal_atomic_percent": {"Al": 3.58, "B": 11.47, "O": 64.16, "Si": 20.79}, "how_its_cells_were_made": "The learned potential PET-MAD-S 1.6 cooled 6 melts of about 101 atoms (starting temperature 4100 to 4500 K) at 110 to 120 K/ps, with its pressure corrected to DFT's, to 45% of their starting temperature, and then to 300 K in a few ps. VASP, in r²SCAN+rVV10 without spin, then relaxed each glass's atoms and volume at 0 K. Springs kept the hot anions from pairing. So fast a quench leaves more disorder than a real glass has, and the composition may really crystallise or unmix.", "caution": "Some of these results are doubtful; see the notes after them.", "cell": "Number 1 of 6. One cell's values scatter about the glass's.", "atoms_in_the_cell": {"Al": 4, "B": 12, "O": 66, "Si": 21}, "structure": {"method": "A learned potential's quench, last relaxed in r²SCAN+rVV10 by our DFT code.", "cubic_cell_side_angstrom": 11.201, "positions_angstrom": {"Al": [[9.6, 8.0, 8.37], [10.77, 1.05, 0.75], [5.67, 5.65, 2.85], [0.14, 6.8, 1.65]], "B": [[8.43, 6.73, 2.39], [1.7, 2.88, 0.5], [0.49, 10.57, 3.32], [2.9, 2.9, 4.66], [2.7, 0.07, 8.23], [2.65, 6.67, 10.24], [0.18, 6.35, 10.09], [8.71, 8.89, 6.01], [9.0, 5.65, 9.57], [6.37, 3.07, 3.7], [4.39, 9.3, 5.89], [8.1, 9.62, 1.06]], "O": [[4.45, 5.6, 1.62], [2.61, 10.4, 0.96], [0.43, 10.77, 10.77], [8.01, 8.43, 0.46], [1.58, 11.03, 3.89], [6.58, 1.02, 6.23], [5.87, 7.42, 10.59], [10.76, 9.03, 9.08], [8.22, 10.05, 6.6], [2.16, 2.33, 10.5], [0.3, 2.88, 8.73], [6.57, 10.79, 8.37], [5.6, 3.07, 4.84], [1.16, 5.94, 2.7], [8.59, 4.67, 8.77], [11.11, 5.97, 0.13], [4.02, 7.99, 6.01], [10.21, 6.38, 9.19], [4.83, 9.13, 1.22], [8.81, 9.67, 2.21], [2.38, 3.91, 1.06], [6.97, 2.07, 0.34], [9.1, 2.25, 7.92], [0.6, 2.35, 1.08], [5.08, 6.24, 4.35], [2.7, 3.36, 5.92], [3.3, 1.6, 4.47], [2.72, 3.92, 8.42], [8.51, 8.78, 4.64], [3.3, 5.5, 10.48], [5.16, 1.28, 9.81], [0.7, 8.43, 1.16], [2.63, 3.76, 3.64], [4.87, 9.82, 10.06], [10.83, 0.33, 8.24], [8.94, 0.2, 4.19], [7.99, 8.06, 9.02], [7.56, 10.77, 0.55], [9.44, 7.98, 6.67], [4.01, 11.02, 7.98], [9.68, 6.84, 2.35], [10.83, 9.72, 3.9], [0.39, 4.43, 4.71], [0.23, 10.92, 1.94], [8.22, 6.07, 10.61], [7.17, 1.95, 3.49], [4.19, 5.42, 6.75], [11.09, 2.15, 6.21], [4.81, 2.82, 7.3], [5.69, 9.68, 6.09], [3.43, 10.25, 5.56], [3.23, 7.87, 10.57], [4.75, 0.77, 1.08], [2.24, 1.34, 8.09], [2.48, 6.12, 4.92], [9.61, 4.3, 6.33], [9.64, 2.77, 4.11], [1.4, 6.7, 9.61], [1.88, 10.26, 8.64], [4.09, 10.65, 3.16], [6.37, 4.07, 2.84], [7.17, 3.58, 6.82], [9.48, 1.11, 10.75], [9.14, 1.39, 1.88], [4.75, 3.38, 0.15], [7.18, 6.6, 2.47]], "Si": [[3.64, 3.94, 7.09], [8.72, 1.63, 3.48], [7.48, 7.53, 10.43], [1.09, 9.92, 0.85], [3.97, 6.45, 5.47], [1.68, 5.1, 3.95], [6.05, 2.55, 6.31], [10.66, 1.86, 7.77], [4.69, 8.48, 10.92], [5.36, 1.91, 0.07], [0.33, 10.39, 9.12], [1.89, 2.65, 8.96], [5.17, 11.04, 9.09], [6.76, 10.7, 6.76], [10.54, 3.42, 5.32], [9.22, 9.88, 3.73], [4.12, 10.56, 1.57], [3.77, 4.62, 0.57], [8.2, 1.07, 0.49], [8.61, 3.73, 7.47], [3.13, 0.02, 4.32]]}}, "density": {"method": "The volume that VASP's r²SCAN+rVV10 gave after the learned potential's quench.", "known_error": "It was 4% from the measured density (root mean square) in 45 oxide glasses and dense films.", "g_per_cm3": 2.23}, "thermal_conductivity": {"method": "Calculated by the harmonic theory of Allen and Feldman, in r²SCAN+rVV10 without spin, by our plane-wave PAW DFT code. That relaxed the cell's atoms again at its volume, to 0.003 eV/Å, and found its force constants by perturbation theory, at 500 eV and Γ. They were interpolated to 4×4×4 wavevectors, with the long-ranged forces of the Born charges. A mode's diffusivity sums its couplings to the others by the heat flux, and we gave that sum's delta function a Gaussian's standard deviation of 1.6 meV, which is four spacings of the lower half of the modes. The modes have Bose–Einstein statistics, and the structure is frozen at every temperature. Anharmonicity, the long free paths of sound waves, any electrons' heat and a film's interfaces are left out.", "known_error": "It usually reads low, and it failed its check on films. For about 55 bulk oxide glasses at room temperature, it gave a median 0.8 of the measured value, and 0.65 to 1.1 for eight in ten. About a quarter of those were measured as diffusivities, which we multiplied by our own heat capacities. For 19 oxide and nitride films the median was 0.8 too, but that range was 0.5 to 1.6, and it predicted the changes between one laboratory's films no better than assuming none. In–Zn and In–Ga–Zn oxides read 0.45 to 0.75, and no oxide of Hf or Zr could be checked. Other temperatures are nearly unchecked, and the cold values can be much lower still, as Si₃N₄'s was at 100 K.", "at_300_k_w_per_m_k": 0.814, "along_x_y_and_z_at_300_k_w_per_m_k": [0.928, 0.813, 0.7], "by_temperature_w_per_m_k": {"100 K": 0.42, "150 K": 0.571, "200 K": 0.677, "250 K": 0.755, "300 K": 0.814, "400 K": 0.895, "500 K": 0.948, "600 K": 0.983}}, "dielectric_response": {"method": "Perturbation theory in r²SCAN+rVV10 by our DFT code, on a shifted 2×2×2 mesh, with the ions' part from the harmonic modes at Γ. One soft mode can dominate that part in a cell.", "known_error": "These weren't themselves checked against measurements. In 356 oxide cells both constants were a median 2% above those of a method in VASP, whose static constant erred by about 25% against measured oxides. That one was 1.6 to 1.8 times too high for five of nine films with much La or Zr, and only 0.4 to 0.6 of the four highest measured constants, those of Nb₂O₅, SrTa₂O₆, LaLuO₃ and a bismuth borate.", "electronic_dielectric_constant": 2.22, "static_dielectric_constant": 4.07, "mean_born_charges_e": {"Al": 2.78, "B": 2.21, "O": -1.6, "Si": 3.23}}, "notes_on_the_results": {"caution": ["In this cell, as last relaxed in r²SCAN+rVV10 by our DFT code, boron has only two neighbours within 2 Å at 1 of 12 sites. The learned potential's fast quench often leaves such atoms, which a real glass needn't have. In r²SCAN+rVV10, cells with them typically have a harmonic mode at 1,800 to 2,100 cm⁻¹, which cells without them lack."]}, "run_times": ["r²SCAN+rVV10 relaxation, perturbation theory with a field and Allen–Feldman sums in our DFT code (103 atoms): 377 s on 16 vCPUs (AMD EPYC)."]}